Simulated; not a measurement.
{"formula": "ScCo4Ga8", "space_group": "I4/mmm", "property": "magnetocrystalline anisotropy and orbital moments", "method": {"name": "r²SCAN with spin–orbit coupling, in the projected form, by second variation, summed by tetrahedra, without the spins' canting", "program": "dft", "known_error": "On 20 ferromagnetic metals in our tests, given their measured structures and orders, it had the measured easy direction for 16 and the anisotropy constant within a factor of two for 10, but another order can reverse its sign. r²SCAN has no unique form for spins that can tilt. On 60 random magnets with small cells, in the DFT code but with smearing, older PAW data and coarser k-meshes, the spin–orbit part in its multicollinear form, which we trust less, differed from the projected form's by a median of 21%, and had the other sign for 6."}, "notes": ["The anisotropy is for 0 K, and includes the dipolar energy. We haven't tested the orbital moments against measurements.", "The remaining notes are on the crystal's structure and ground state.", "r²SCAN puts the magnetic metals Cr, Fe and Co too low in energy beside many of their compounds, so one that has been made can seem unstable, most of all where that element is among its competing phases."], "caution": "The crystal's structure or ground state is in some doubt; see the notes after the results.", "values": {"anisotropy_constant_MJ_per_m3": 0.22, "anisotropy_energy_meV_per_magnetic_atom": 0.06, "easy_axis": "c", "direction_is_clear_of_the_k_point_error": true, "orbital_moments_μB": {"spins along c": {"Co": 0.051}, "spins along a": {"Co": 0.051}}}, "structure": {"cell": {"a": 8.339, "c": 5.127}, "sites": [["Sc", "2a", 0, 0, 0], ["Co", "8f", 0.25, 0.25, 0.25], ["Ga", "8i", 0.3344, 0, 0], ["Ga", "8j", 0.2756, 0.5, 0]], "relaxed_in": "r²SCAN", "starting_structure": "a calculated one from the Alexandria database"}, "ground_state": {"method": "r²SCAN", "program": "dft", "energy_above_hull_meV_per_atom": 56, "magnetic_order": "antiferromagnetic"}, "notes_on_the_results": {"notes": ["In the calculated order, spins are opposed in all of the Co–Co pairs at 2.56 Å. The real crystal's pattern can be another.", "Spin–orbit coupling is added to the collinear state by second variation. In r²SCAN the spin moments within atomic spheres are Co ±0.78 μB.", "The easy axis is c. Spins at right angles to it, along a, cost 0.060 meV per magnetic atom more, so K = 0.216 MJ/m³, to within about 0.037 from the k-points and how they are summed.", "In meV per magnetic atom, the energy along a less that along c is made of +0.043 from spin–orbit coupling in second variation with smearing, +0.020 from removing the smearing and −0.004 from the dipolar fields between the atoms (without a sample's shape). Half the change in each element's spin–orbit energy is Sc +0.002, Co +0.032, Ga +0.010. That splits what two elements cause together equally between them, and would add up to the first part if second order were exact.", "Orbital moments are means over a site's atoms, projected on orthogonalised (Löwdin) atomic orbitals, in second variation, and positive where parallel to the atom's spin.", "The dipolar part is summed over the spin density of the run without spin–orbit coupling. It leaves out each atom's field on itself, taking an atom to be all the points that lie nearest to it. With touching spheres as the atoms, it would be −0.003 meV per magnetic atom, in place of −0.004.", "In its projected form, r²SCAN sees the spin density only along the direction that is being tested, so a tilt of the spins away from that direction has no exchange field. Symmetry lets the spins cant when they lie along some of these directions. The projected form leaves out the energy of that canting, which can exceed the whole anisotropy, and reverse its sign.", "The finest k-mesh has 1,024 points. The directions' energies are summed on it by tetrahedra, which have no smearing but converge more slowly with the k-mesh. The density, the spin and orbital moments and the elements' shares have a Gaussian smearing of 0.1 eV. The PAW data and the cutoff, of 561 eV, are the defaults of the DFT code.", "The remaining notes are on the crystal's structure and ground state.", "DFT often gives a metal weak moments that the real one lacks, so this one's may not be real."]}, "run_times": {"this_property": ["r²SCAN single point (26 atoms, 128 k-points, spin-polarised): 64 s on 8 vCPUs (Intel Xeon).", "NumPy and SciPy, dipolar sum over the spin density: 15 s on 8 vCPUs (Intel Xeon).", "r²SCAN single point with force-theorem magnetic anisotropy, continued from the converged state (26 atoms, 128 k-points, 1,024-point k-mesh for the non-self-consistent bands, spin-polarised): 8.2 min on 8 vCPUs (Intel Xeon).", "Together these used 77 vCPU-minutes."]}}